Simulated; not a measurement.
{"formula": "Pb2In(PO4)(P2O7)", "space_group": "P2_1/c", "property": "refractive index and optical absorption", "method": {"name": "r²SCAN with spin–orbit coupling, by independent particles, with the shift that would give HSE06's gap without the coupling, and without excitons, local fields or phonons", "program": "dft", "known_error": "In our tests it missed 15 measured gaps of compounds of Tl, Pb or Bi by 0.4 eV on average, mostly too low, and eight refractive indices were 4% too high."}, "notes": ["Each transition is smeared by 0.1 eV, which limits how well an onset is placed.", "The remaining notes are on the crystal's structure and ground state.", "The gap in r²SCAN is typically 20 to 30% too narrow, by our tests.", "With spin–orbit coupling a gap in r²SCAN is usually too narrow, so it needn't be nearer the real one than the gap without."], "caution": "The crystal's structure or ground state is in some doubt; see the notes after the results.", "structure": {"cell": {"a": 6.635, "b": 7.07, "c": 20.062, "beta": 99.7}, "sites": [["Pb", "4e", 0.1665, 0.0272, 0.268], ["Pb", "4e", 0.1719, 0.1226, 0.5755], ["In", "4e", 0.4479, 0.6299, 0.6213], ["P", "4e", 0.0675, 0.1399, 0.9096], ["P", "4e", 0.3154, 0.6957, 0.4543], ["P", "4e", 0.3191, 0.5317, 0.2262], ["O", "4e", 0.0196, 0.1897, 0.4494], ["O", "4e", 0.1282, 0.5411, 0.6261], ["O", "4e", 0.1742, 0.6689, 0.9114], ["O", "4e", 0.1827, 0.6801, 0.251], ["O", "4e", 0.1846, 0.5063, 0.4649], ["O", "4e", 0.1883, 0.1439, 0.7028], ["O", "4e", 0.2166, 0.1792, 0.8608], ["O", "4e", 0.3934, 0.7337, 0.0257], ["O", "4e", 0.4093, 0.5993, 0.163], ["O", "4e", 0.4931, 0.5164, 0.7203], ["O", "4e", 0.4942, 0.6354, 0.42]], "relaxed_in": "r²SCAN", "starting_structure": "a calculated one from the Materials Project"}, "values": {"refractive_index_at_long_wavelengths": 1.83, "electronic_permittivity": 3.36, "refractive_index_at_589_nm": 1.86, "refractive_index_at_589_nm_by_polarisation": {"nearly perpendicular to the ab plane": 1.86, "along b": 1.86, "at 3° from a": 1.88}, "birefringence_at_long_wavelengths": 0.024, "birefringence_at_589_nm": 0.025, "abbe_number": 38, "onset_of_direct_absorption_at_1_per_μm_eV": 5.37, "onset_above_band_gap_eV": 0.01, "onset_of_direct_absorption_at_10_per_μm_eV": 5.55, "direct_absorption_at_589_nm_per_μm": 0, "efficiency_of_an_ideal_solar_cell_0.5_μm_thick_by_direct_absorption_percent": 0.0}, "ground_state": {"method": "r²SCAN", "program": "dft", "energy_above_hull_meV_per_atom": 0, "magnetic_order": "none"}, "notes_on_the_results": {"notes": ["Every transition is moved up by 0.89 eV, which without the coupling would make the least direct gap 5.80 eV, as in HSE06. The coupling narrows r²SCAN's least direct gap by 0.43 eV, to 4.48 eV, which the shift makes 5.37 eV. It narrows r²SCAN's band gap by 0.37 eV, and the same change turns the 5.74 eV in HSE06 into 5.36 eV.", "Up to 12 eV, the mean ε₂, smoothed by 0.1 eV, has peaks of 3.1 at 5.9 eV and 3.4 at 7.7 eV.", "Without the coupling, by the same functional and shift, absorption would reach 1 per μm at 5.82 eV, which is 0.08 eV above its band gap of 5.74 eV; the index at 589 nm would be 1.84; the Abbe number would be 43.3; a film's efficiency would be 0.0%.", "The remaining notes are on the crystal's structure and ground state.", "The ground state's band edges weren't searched for again with spin–orbit coupling, so its gap with that may be too wide."]}, "run_times": {"this_property": ["r²SCAN single point (68 atoms, 12 k-points): 12 s on 16 vCPUs (AMD EPYC).", "HSE06 single point with band energies (68 atoms, 9 k-points, bands at 8 k-points): 59 s on 32 vCPUs (AMD EPYC).", "r²SCAN+SOC single point with band energies (68 atoms, 12 k-points, with a search for the band edges over many further k-points): 49 s on 16 vCPUs (AMD EPYC).", "r²SCAN+SOC single point with independent-particle optics (68 atoms, 18 k-points, 144-point k-mesh for the optics, 886 bands): 32 min on 16 vCPUs (Intel Xeon).", "r²SCAN single point with independent-particle optics, 2 runs (68 atoms, 443 bands): 55 s (24 k-points, 12-point k-mesh for the optics, k·p interpolation between the k-points) and 2.3 min (18 k-points, 144-point k-mesh for the optics) on 16 vCPUs (AMD EPYC).", "Together these used 10 vCPU-hours."]}}